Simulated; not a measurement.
{"material": "amorphous Ge₂₀Si₁₂As₅Se₆₃", "nominal_atomic_percent": {"As": 5.0, "Ge": 20.0, "Se": 63.0, "Si": 12.0}, "how_its_cells_were_made": "A learned potential (a NEP) cooled 6 melts of about 100 atoms (starting temperature 1200 K) at 0.7 K/ps, under 0.3 GPa, and another, PET-MAD, annealed them. VASP, in r²SCAN+rVV10 without spin, then relaxed each glass's atoms and volume at 0 K. The melts were cooled under a load, which was chosen to bring six trial glasses near their measured densities. So fast a quench leaves more disorder than a real glass has, and the composition may really crystallise or unmix.", "cell": "Number 5 of 6. One cell's values scatter about the glass's.", "atoms_in_the_cell": {"As": 4, "Ge": 20, "Se": 62, "Si": 12}, "structure": {"method": "A learned potential's quench, last relaxed in r²SCAN+rVV10 by our DFT code.", "cubic_cell_side_angstrom": 14.396, "positions_angstrom": {"As": [[4.4, 3.62, 1.77], [10.68, 2.64, 9.71], [11.5, 3.07, 7.29], [11.25, 8.73, 3.29]], "Ge": [[9.28, 10.77, 6.93], [6.62, 9.09, 9.16], [7.95, 5.43, 10.07], [8.24, 1.37, 4.77], [2.42, 6.81, 9.36], [12.08, 14.1, 11.23], [5.93, 6.37, 5.75], [3.03, 0.64, 10.41], [6.09, 12.12, 7.53], [6.36, 13.47, 13.77], [13.49, 6.97, 6.88], [7.01, 3.13, 6.96], [13.01, 4.54, 8.51], [13.54, 6.97, 0.13], [5.6, 10.11, 0.92], [3.99, 12.8, 6.11], [14.33, 1.4, 8.97], [4.64, 10.91, 11.87], [3.69, 12.84, 9.21], [7.63, 1.86, 1.21]], "Se": [[0.07, 13.44, 4.55], [6.32, 3.65, 0.34], [10.14, 5.67, 10.99], [6.63, 0.83, 3.09], [3.58, 0.76, 5.5], [4.98, 4.16, 6.57], [4.87, 1.89, 11.44], [2.83, 3.4, 14.37], [2.03, 12.43, 7.48], [3.73, 6.1, 1.75], [13.09, 1.37, 6.93], [1.43, 4.37, 4.04], [8.67, 10.36, 9.21], [12.45, 10.74, 3.82], [9.31, 8.89, 12.73], [10.5, 13.27, 1.41], [12.21, 8.92, 0.76], [9.71, 6.04, 0.35], [12.45, 5.93, 4.98], [1.68, 0.69, 12.44], [3.39, 12.04, 3.87], [14.09, 13.68, 10.02], [0.85, 7.8, 3.27], [11.91, 6.65, 8.63], [2.21, 5.33, 11.32], [1.91, 0.86, 2.22], [8.13, 0.64, 13.63], [2.63, 11.4, 10.83], [10.36, 0.26, 9.68], [1.25, 7.85, 14.05], [11.65, 12.08, 12.42], [5.06, 9.82, 7.6], [0.79, 8.4, 10.27], [6.47, 7.97, 0.27], [4.48, 0.03, 0.44], [4.96, 9.34, 3.1], [8.6, 3.67, 5.28], [3.6, 7.28, 5.49], [10.31, 0.23, 4.65], [6.95, 5.91, 3.43], [6.25, 12.65, 11.56], [9.16, 9.38, 2.24], [11.44, 11.83, 7.31], [13.15, 5.12, 1.54], [6.87, 5.77, 12.15], [9.75, 2.74, 1.82], [13.26, 3.06, 10.45], [7.74, 11.66, 5.49], [0.72, 5.32, 7.6], [7.22, 11.83, 0.9], [14.18, 9.22, 6.77], [13.01, 6.17, 12.4], [14.06, 12.75, 0.73], [3.72, 10.64, 14.04], [10.35, 8.71, 5.96], [7.18, 0.74, 6.8], [5.67, 8.81, 11.33], [2.09, 2.22, 8.75], [12.91, 1.68, 2.26], [7.85, 3.18, 9.25], [7.23, 6.87, 8.35], [12.24, 1.12, 13.14]], "Si": [[2.55, 6.34, 3.78], [12.11, 13.48, 14.19], [5.71, 7.34, 2.3], [10.82, 0.83, 2.51], [14.28, 14.26, 2.44], [8.94, 6.61, 12.68], [9.98, 8.3, 0.41], [12.19, 10.12, 6.02], [14.15, 5.82, 3.46], [3.6, 1.52, 13.27], [0.78, 6.94, 11.95], [2.29, 14.0, 4.08]]}}, "density": {"method": "The volume that VASP's r²SCAN+rVV10 gave after the learned potential's quench.", "known_error": "It was about 4% under the measured density in 32 chalcogenide glasses and films.", "g_per_cm3": 3.89}, "thermal_conductivity": {"method": "Calculated by the harmonic theory of Allen and Feldman, in r²SCAN+rVV10 without spin, by our plane-wave PAW DFT code. That relaxed the cell's atoms again at its volume, to 0.003 eV/Å, and found its force constants by perturbation theory, at 300 eV and Γ. They were interpolated to 4×4×4 wavevectors, with the long-ranged forces of the Born charges. A mode's diffusivity sums its couplings to the others by the heat flux, and we gave that sum's delta function a Gaussian's standard deviation of 0.45 meV, which is four spacings of the lower half of the modes. The modes have Bose–Einstein statistics, and the structure is frozen at every temperature. Anharmonicity, the long free paths of sound waves, any electrons' heat and a film's interfaces are left out.", "known_error": "It usually reads low, and it failed its check on changes. For about 35 chalcogenide glasses and films at room temperature, it gave a median of about 0.75 of the measured value, and 0.6 to 1.15 for eight in ten. Most bulk selenides read about 0.7, as did Ge₂Sb₂Te₅, the best-measured film, while one laboratory's films and two Te-rich glasses mostly read high. It followed the changes among bulk Ge–Ga–Se glasses, but among like tellurides it did worse than assuming none. Other temperatures are unchecked, and many such glasses soften or crystallise below 600 K.", "at_300_k_w_per_m_k": 0.153, "along_x_y_and_z_at_300_k_w_per_m_k": [0.144, 0.123, 0.192], "by_temperature_w_per_m_k": {"100 K": 0.135, "150 K": 0.145, "200 K": 0.149, "250 K": 0.152, "300 K": 0.153, "400 K": 0.155, "500 K": 0.155, "600 K": 0.156}}, "dielectric_response": {"method": "Perturbation theory in r²SCAN+rVV10 by our DFT code, on one shifted k-point, with the ions' part from the harmonic modes at Γ. One soft mode can dominate that part in a cell.", "known_error": "These weren't checked against measurements, and defect levels in a quenched cell's gap can inflate them. In 99 chalcogenide cells the electronic constant was a median 6% above that of a method in VASP, and the static one 9%.", "electronic_dielectric_constant": 6.21, "static_dielectric_constant": 10.4, "mean_born_charges_e": {"As": 1.58, "Ge": 2.18, "Se": -1.27, "Si": 2.39}}, "run_times": ["r²SCAN+rVV10 relaxation, perturbation theory with a field and Allen–Feldman sums in our DFT code (98 atoms): 907 s on 16 vCPUs (AMD EPYC)."]}